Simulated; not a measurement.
{"material": "Cu(111) on HfC(110) (rock salt structure)", "family": "metal films on conducting carbides and nitrides", "design": {"metal": "Cu(111)", "substrate": "HfC(110)"}, "interface": "Cu(111) on HfC(110) (rock salt structure)", "metal_structure": "fcc", "model": "A clean film on a clean face, at 0 K. It is strained to a common cell with at least six of its atoms to a layer, and never to a smaller one or a multiple of that, even where the two lattices match, so it usually meets the face at many different sites. The work of adhesion is the work to part them, or twice the metal's surface energy if that is less. The contact angle follows from it by the Young–Dupré equation.", "method": "r²SCAN+rVV10 with PAW, in the DFT code. The learned potential PET-MAD searched for the face's reconstruction and the film's placing, and DFT relaxed the lowest that it found, with the ceramic's lower half held and the film's outer layers rigid. There is no dipole correction. The film was laid on two reconstructions. The first is from a search of the face's smallest cell, and the second is the lowest that fits this cell from further searches, of larger cells too. The work is counted from the more stable interface, which is the first, to the lower of the two bare slabs and of the two free films. The structures, the distances and the work before the sides relax are that interface's. The ceramic's surface energy is that of the lowest reconstruction that PET-MAD found in short searches of the face's smallest cell and of larger ones, by r²SCAN+rVV10, with its own PAW datasets and a smooth cutoff centred on 390 eV. It was relaxed on the slab's top, and the underside's share was taken off, so that the value is for a slab with it on both faces. A longer search might lower it. Each material's crystal, the ceramic's surface energy and the metal's were calculated once beforehand, and aren't among this design's timed runs. The crystals are from the DFT code, and a surface energy whose method isn't given above is from the DFT code.", "check_against_measurements": {"summary": "The work of adhesion was compared with published wetting, mostly read at second hand (Samsonov 1980, Xiao 1996, Nicholas 1998, Frage 2002, and others). Nearly all is of liquid drops, whose works were divided by 0.78, the median ratio of the liquids' measured tensions to the calculated surface energies. Only six pairs on these crystals were scored, too few for a verdict. Changes between Ag, Cu, Co and Ni on TiN were 0.89 J/m² off, against 1.68 for predicting none. The one change of substrate was 2.7 J/m² off, against a single doubtful angle for Co on ZrN, so the least change is supported only for a change of metal. On TiN and TiC, Ag, Cu, Co and Sn came out 0.5 to 1.2 J/m² too high. Pairs that reacted in the laboratory or were disputed were left out, though some are allowed here, such as Co on TiC. The angle was not scored, and the height is unchecked. Those six are all on the rock salt structure. Two that were found later, Cu on Mo₂C and Ag on Ti₂SnC, were missed by 0.1 and 0.2 J/m². The second was calculated to wet fully, so its value is just twice silver's surface energy. The other structures are unchecked, as are films of Sb, Bi and compounds.", "properties": {"work of adhesion": {"bar": "missed, with an error in a change of 1.30 J/m² where at most 0.45 was allowed, on 4 independent changes where 8 were needed", "least_change_taken_as_resolved": "1.5 J/m²"}}}, "caution": "Some of these results are doubtful; see the notes after them.", "work_of_adhesion_J_per_m2": 3.34, "work_to_part_J_per_m2": 3.34, "work_to_part_before_sides_relax_J_per_m2": 4.33, "work_to_part_by_PET_MAD_J_per_m2": null, "given_back_as_sides_relax_J_per_m2": null, "contact_angle_degrees": 37, "metal_surface_energy_J_per_m2": 1.85, "ceramic_surface_energy_mean_of_both_faces_J_per_m2": 3.9, "first_layer_above_highest_ceramic_atom_angstrom": 1.86, "first_layer_to_nearest_ceramic_atom": {"Cu–C": {"least_angstrom": 2.0, "mean_angstrom": 2.52, "film_atoms": 11, "film_atoms_near_the_least": 6, "near_means_within_angstrom": 0.35}, "Cu–Hf": {"least_angstrom": 2.52, "mean_angstrom": 2.73, "film_atoms": 11, "film_atoms_near_the_least": 9, "near_means_within_angstrom": 0.35}}, "in_the_top_angstrom_of_a_cell_of_the_bare_face": "1 C and 1 Hf, for the reconstruction under the film", "area_angstrom2": 60.6, "film_principal_strains": [0.0347, -0.0297], "angle_as_laid_between_film_shortest_in_plane_bond_and_face_shortest_repeat_degrees": 19.5, "k_mesh": [4, 3, 1], "structure_relaxed_by_PET_MAD": {"cell_angstrom": [[6.548, 0.0, 0.0], [0.0, 9.26, 0.0], [0.0, 0.0, 25.785]], "elements": ["C", "C", "C", "C", "Hf", "Hf", "Hf", "Hf", "C", "C", "C", "C", "Hf", "Hf", "Hf", "Hf", "C", "C", "C", "C", "Hf", "Hf", "Hf", "Hf", "C", "C", "C", "C", "Hf", "Hf", "Hf", "Hf", "C", "C", "C", "C", "Hf", "Hf", "Hf", "Hf", "Cu", "Cu", "Cu", "Cu", "Cu", "Cu", "Cu", "Cu", "Cu", "Cu", "Cu", "Cu", "Cu", "Cu", "Cu", "Cu", "Cu", "Cu", "Cu", "Cu", "Cu", "Cu", "Cu", "Cu", "Cu", "Cu", "Cu", "Cu", "Cu", "Cu", "Cu", "Cu", "Cu", "Cu", "Cu", "Cu", "Cu", "Cu", "Cu", "Cu", "Cu", "Cu", "Cu", "Cu"], "positions_angstrom": [[0.0, 2.315, 5.5], [0.0, 6.945, 5.5], [3.274, 2.315, 5.5], [3.274, 6.945, 5.5], [6.548, 0.001, 5.58], [6.548, 4.631, 5.58], [3.274, 0.001, 5.58], [3.274, 4.631, 5.58], [1.637, 0.001, 7.022], [1.637, 4.631, 7.022], [4.911, 0.001, 7.022], [4.911, 4.631, 7.022], [1.637, 2.316, 7.056], [1.637, 6.946, 7.056], [4.912, 2.316, 7.056], [4.912, 6.946, 7.056], [0.0, 2.315, 8.716], [0.0, 6.945, 8.716], [3.274, 2.315, 8.716], [3.274, 6.945, 8.716], [0.0, 0.0, 8.716], [0.0, 4.63, 8.716], [3.274, 0.0, 8.716], [3.274, 4.63, 8.716], [1.636, 0.006, 10.359], [1.634, 4.626, 10.393], [4.909, -0.009, 10.36], [4.909, 4.634, 10.393], [1.633, 2.317, 10.4], [1.63, 6.944, 10.34], [4.916, 2.316, 10.336], [4.915, 6.945, 10.403], [-0.046, 2.306, 11.99], [0.047, 6.953, 11.99], [3.244, 2.317, 12.085], [3.306, 6.945, 12.104], [0.001, 0.003, 11.85], [-0.003, 4.628, 11.889], [3.269, 0.002, 11.825], [3.272, 4.627, 11.873], [7.105, 2.512, 13.913], [11.419, 1.894, 13.202], [8.806, 0.732, 14.172], [7.816, 4.962, 14.217], [5.247, 4.245, 14.23], [9.507, 3.138, 14.065], [8.217, 7.359, 13.22], [5.964, 6.707, 13.894], [10.11, 6.055, 14.086], [6.494, 9.224, 14.382], [10.738, 8.431, 14.155], [8.555, 2.266, 16.169], [6.207, 1.48, 16.185], [10.397, 0.613, 16.124], [9.234, 4.785, 16.154], [6.789, 3.941, 16.178], [10.943, 3.066, 16.178], [9.746, 7.322, 16.184], [7.413, 6.501, 16.099], [11.579, 5.68, 16.151], [8.0, 8.985, 16.232], [5.569, 8.102, 16.237], [10.048, 1.997, 18.23], [7.667, 1.155, 18.23], [5.286, 0.313, 18.23], [10.643, 4.522, 18.23], [8.262, 3.681, 18.23], [5.881, 2.839, 18.23], [11.239, 7.048, 18.23], [8.857, 6.206, 18.23], [6.476, 5.364, 18.23], [9.453, 8.732, 18.23], [7.072, 7.89, 18.23], [7.27, 2.558, 20.285], [11.437, 1.716, 20.285], [9.056, 0.874, 20.285], [7.865, 5.084, 20.285], [5.484, 4.242, 20.285], [9.651, 3.4, 20.285], [8.461, 7.609, 20.285], [6.08, 6.767, 20.285], [10.246, 5.926, 20.285], [6.675, 9.293, 20.285], [10.842, 8.451, 20.285]]}, "structure_relaxed_by_DFT": {"cell_angstrom": [[6.548, 0.0, 0.0], [0.0, 9.26, 0.0], [0.0, 0.0, 25.785]], "elements": ["C", "C", "C", "C", "Hf", "Hf", "Hf", "Hf", "C", "C", "C", "C", "Hf", "Hf", "Hf", "Hf", "C", "C", "C", "C", "Hf", "Hf", "Hf", "Hf", "C", "C", "C", "C", "Hf", "Hf", "Hf", "Hf", "C", "C", "C", "C", "Hf", "Hf", "Hf", "Hf", "Cu", "Cu", "Cu", "Cu", "Cu", "Cu", "Cu", "Cu", "Cu", "Cu", "Cu", "Cu", "Cu", "Cu", "Cu", "Cu", "Cu", "Cu", "Cu", "Cu", "Cu", "Cu", "Cu", "Cu", "Cu", "Cu", "Cu", "Cu", "Cu", "Cu", "Cu", "Cu", "Cu", "Cu", "Cu", "Cu", "Cu", "Cu", "Cu", "Cu", "Cu", "Cu", "Cu", "Cu"], "positions_angstrom": [[0.0, 2.315, 5.5], [0.0, 6.945, 5.5], [3.274, 2.315, 5.5], [3.274, 6.945, 5.5], [6.548, 0.001, 5.58], [6.548, 4.631, 5.58], [3.274, 0.001, 5.58], [3.274, 4.631, 5.58], [1.637, 0.001, 7.022], [1.637, 4.631, 7.022], [4.911, 0.001, 7.022], [4.911, 4.631, 7.022], [1.637, 2.316, 7.056], [1.637, 6.946, 7.056], [4.912, 2.316, 7.056], [4.912, 6.946, 7.056], [0.0, 2.315, 8.716], [0.0, 6.945, 8.716], [3.274, 2.315, 8.716], [3.274, 6.945, 8.716], [0.0, 0.0, 8.716], [0.0, 4.63, 8.716], [3.274, 0.0, 8.716], [3.274, 4.63, 8.716], [1.637, 0.007, 10.354], [1.641, 4.629, 10.39], [4.912, -0.01, 10.355], [4.91, 4.63, 10.387], [1.634, 2.315, 10.364], [1.632, 6.942, 10.319], [4.917, 2.315, 10.318], [4.916, 6.946, 10.366], [-0.048, 2.308, 11.971], [0.052, 6.945, 11.968], [3.252, 2.319, 12.067], [3.308, 6.946, 12.09], [0.004, -0.003, 11.85], [0.0, 4.63, 11.876], [3.272, 0.005, 11.826], [3.277, 4.625, 11.872], [7.117, 2.499, 13.869], [11.424, 1.863, 13.198], [8.8, 0.7, 14.183], [7.814, 4.955, 14.205], [5.255, 4.237, 14.216], [9.522, 3.114, 14.05], [8.223, 7.37, 13.212], [5.96, 6.722, 13.857], [10.102, 6.056, 14.077], [6.479, 9.237, 14.373], [10.732, 8.438, 14.16], [8.551, 2.267, 16.135], [6.208, 1.496, 16.153], [10.396, 0.624, 16.109], [9.232, 4.785, 16.126], [6.789, 3.942, 16.157], [10.941, 3.078, 16.166], [9.742, 7.328, 16.156], [7.406, 6.502, 16.076], [11.578, 5.684, 16.117], [7.988, 8.982, 16.214], [5.566, 8.1, 16.209], [10.045, 2.003, 18.189], [7.664, 1.161, 18.189], [5.283, 0.319, 18.189], [10.64, 4.528, 18.189], [8.259, 3.686, 18.189], [5.878, 2.845, 18.189], [11.236, 7.054, 18.189], [8.854, 6.212, 18.189], [6.473, 5.37, 18.189], [9.45, 8.738, 18.189], [7.069, 7.896, 18.189], [7.267, 2.564, 20.245], [11.434, 1.722, 20.245], [9.053, 0.88, 20.245], [7.862, 5.09, 20.245], [5.481, 4.248, 20.245], [9.648, 3.406, 20.245], [8.458, 7.615, 20.245], [6.077, 6.773, 20.245], [10.244, 5.932, 20.245], [6.672, 9.299, 20.245], [10.839, 8.457, 20.245]]}, "notes_on_the_results": {"warnings": ["The film lies on a reconstruction that, when bare, is 0.27 J/m² above the other. The work to part assumes that the face has time to rebuild as it's bared, and would be 3.61 J/m² if it hadn't. A film that is laid cold may stay on the lower reconstruction, where it takes 2.88 J/m² to part.", "The face's reconstructions come from short searches, so the film or the bare face may prefer yet another."], "why_null": "work_to_part_by_PET_MAD_J_per_m2 and given_back_as_sides_relax_J_per_m2 weren't calculated for the slabs that give the work to part."}, "run_times": ["search of a film's placings with PET-MAD (84 atoms): 52 s on 16 vCPUs (AMD EPYC).", "r²SCAN+rVV10 relaxation of a slab, 5 runs (40 to 84 atoms): 34 to 483 s each on 16 vCPUs (AMD EPYC, Intel Xeon).", "r²SCAN+rVV10 single point of a bare slab, 2 runs (40 atoms): 21 to 46 s each on 16 vCPUs (Intel Xeon).", "r²SCAN+rVV10 single point of a bare film in the DFT code, 2 runs (44 atoms): 38 to 42 s each on 16 vCPUs (Intel Xeon).", "r²SCAN+rVV10 single point of a joined cell, 2 runs (84 atoms): 82 to 163 s each on 16 vCPUs (Intel Xeon).", "search of a film's placings with PET-MAD (84 atoms): 82 s on 16 vCPUs (AMD EPYC).", "r²SCAN+rVV10 relaxation of a joined cell (84 atoms): 298 s on 16 vCPUs (Intel Xeon).", "r²SCAN+rVV10 relaxation of a bare slab, 2 runs (40 atoms): 69 to 594 s each on 16 vCPUs (Intel Xeon).", "r²SCAN+rVV10 relaxation of a bare film in the DFT code, 2 runs (44 atoms): 56 to 836 s each on 16 vCPUs (Intel Xeon)."]}